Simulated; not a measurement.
{"film": "amorphous In–Ga oxide (In:Ga = 1:2)", "defect": "one Cl in place of an O", "method": "Plane-wave PAW DFT in our DFT code, at the one k-point (¼, ¼, ¼) and at the film's own fixed lattice. r²SCAN found the structures, with the middle of a smooth cutoff at 330 eV in the searches and then at 540 eV. HSE06, DD-PBE0 and HISS are single points at those structures, at 510 eV. DD-PBE0 has 1/ε∞ = 0.284 of exact exchange, by the film's calculated ε∞, and HISS is a double range-separated hybrid. An even number of electrons was relaxed without spin, and then tested for a lower magnetic state in r²SCAN, but not in the hybrids. \"HSE06, relaxed\" is no single point, but has each structure converged again in HSE06. At each charge DFT relaxed starting structures about the site. Where a first round of those gave a form of the wanted sort, with an even number of electrons, a learned potential proposed more. The lowest form of that sort was taken, which needn't be the lowest in the cell. Where hops were searched, it then settled, step by step, into any lower minimum that it reaches with its charge kept, either over less than 0.2 eV or, if that minimum is no hop away, by a way no higher than its lowest hop. The film wasn't annealed about it. At +1 it's the ion Cl⁻ at the chosen O's site, or within 2.5 Å of it. At −1, r²SCAN searched for a form that traps two further electrons on metals, of which one lies within 4.2 Å of that site or of the ion. Where there is none, or the level (+1/−1) lies over the conduction edge, it's a shallow donor as far as this search shows, and any such trap is at most metastable. Its starts had the ion at or beside its site, so that form and level are for an ion that has had no time to diffuse away. Parting into a neutral vacancy and a distant ion is often lower, and is estimated apart, where both were calculated. That adds the vacancy's formation energy to that of the added ion that is its cell's lowest in r²SCAN, with no interaction or barrier. Charge 0 wasn't searched, since all three traps of one electron that we tested gave it to the band in a larger cell. A formation energy has the Fermi level at the same method's conduction edge, counts Cl from ½Cl₂ and O from ½O₂ at rest, and has Kumagai and Oba's correction for a charge's images. A level (q/q′) is the Fermi level at which those charges' lowest forms tie. Unless they say otherwise, levels are counted from the same method's conduction edge in the perfect cell, with its atoms at rest, so a positive one is in the band. The valence edge is that cell's highest filled level, and a level under it means that the holes would rather be in the band. Two charges' forms may lie at different places, and what is calculated from both then includes the energy of that move. A site that has no such form, as one that traps nothing, has no value. Two sites that lead to one form count once. Each quantity is over the sites that have it in all the methods shown, if there are at least four, and a method that lacks over a fifth of its sites isn't shown. Any groups are by the metals about the defect's anion, or for a level or a filling about the O that was taken out.", "film's_making": "The film is modelled by 8 cubic, periodic and stoichiometric cells of 180 atoms, with no surface and no hydrogen of their own. A learned potential cooled each from a melt, at 10 K/ps from 1,900 to 700 K, at no pressure. r²SCAN relaxed the cells to zero pressure, though a cube keeps a shear stress of about 1 GPa, and aged them: it put a vacancy (neutral, and +2) or a proton at each O, or a hydride beside each metal atom, relaxed, undid that and relaxed again, and kept any form that was over 0.04 eV lower with no O–O or metal–metal bond. A wider search can still find lower ones. A sputtered or ALD film isn't made so, and its structure may differ.", "known_errors": {"levels": "At 30 sites of ten such defects in three compositions, r²SCAN's search was repeated with up to twice the starts and other random shakes. Of their 55 forms, 51 kept their energy within 0.05 eV. The other four differed by 0.3 to 0.5 eV (20 to 35% of r²SCAN's mean gap), two each way, so a search can miss a lower form. The two that fell were among the five traps beside F or Cl, so the level (+1/−1) may well be too high, there by 0.15 eV. In cells four times as large, relaxed again in r²SCAN at the lower cutoff and with no new search, 55 formation energies moved by 0.13 eV, and 39 levels by 0.12 (root mean squares; both about 9% of that gap). Those of charged added O, of two holes and of two trapped electrons moved by up to 0.5. At the same structures, 16 r²SCAN levels differed in VASP by 0.04 eV, and 47 formation energies by 0.08 (root mean squares; 3 and 6% of that gap). At 15 sites this defect's formation energy at +1 was higher there, by 0.13 eV (9%) on average, for a reason that we haven't traced. From each method's conduction edge, 27 two-electron levels of added O, and of N, F or Cl in an O's place, lay on average 0.60 eV higher in r²SCAN than in the RPA with G₀W₀'s edge, and 0.42 higher in HSE06 (20 and 14% of G₀W₀'s gap). DD-PBE0's and HISS's differed from the RPA's by 2 and 4% of it (root mean squares)."}, "lab_check": {"levels": "No energy or level of this defect in an amorphous film was compared with a measurement, so those and their trends with composition are unchecked. In crystals, the enthalpies of making ZnCl₂, GaCl₃ and InCl₃ from their metals' oxides and Cl₂, with O₂ given off, were compared with measured ones, at 298 K and with r²SCAN's harmonic modes. HSE06's were 0.06 eV off for each Cl (a root mean square; 25% of these small enthalpies), within our bar of 0.2 eV, r²SCAN's 28%, DD-PBE0's 24% and HISS's 9%. HSE06's changes between metals were off by 12% of the measured changes, within our bar of 50%. None has dispersion, which would lower these open crystals, so errors may cancel there. HSE06's gap of amorphous InGaZnO₄ is 21% under measured ones, and DD-PBE0's and HISS's are 8 to 9% over."}, "density_g/cm³": 5.82, "sites": "8 in 8 cells, each an O that was chosen at random, apart from its cell's others", "of_which_are_in_a_lower_form_of_their_cell,_to_which_the_defect_led,_and_needn't_be_typical": 1, "of_which_had_their_hops_searched,_and_so_could_settle_lower": 8, "mean_gap_eV": {"r²SCAN": 1.89, "HSE06": 2.96, "DD-PBE0": 3.99, "HISS": 3.94, "HSE06, relaxed": 3.01}, "sites_with_a_form_from_r²SCAN's_search,_by_charge": {"+1": 8, "−1": 8}, "sites_with_both_even_charges,_by_the_stablest_at_the_conduction_edge": {"r²SCAN": {"+1": 8}, "HSE06": {"+1": 8}, "DD-PBE0": {"+1": 6, "−1": 2}, "HISS": {"+1": 6, "−1": 2}, "HSE06, relaxed": {"+1": 8}}, "the level (+1/−1) from the conduction edge, in eV": {"sites": 8, "mean": {"r²SCAN": 0.81, "HSE06": 0.62, "DD-PBE0": 0.2, "HISS": 0.32, "HSE06, relaxed": 0.58}, "standard_deviation": {"r²SCAN": 0.24, "HSE06": 0.25, "DD-PBE0": 0.26, "HISS": 0.27, "HSE06, relaxed": 0.25}, "least": {"r²SCAN": 0.34, "HSE06": 0.15, "DD-PBE0": -0.27, "HISS": -0.12, "HSE06, relaxed": 0.12}, "most": {"r²SCAN": 1.04, "HSE06": 0.84, "DD-PBE0": 0.43, "HISS": 0.62, "HSE06, relaxed": 0.81}, "note": "At 3 of the 8 the trap is shallow in r²SCAN, and a larger cell may not hold it."}, "the formation energy at charge +1, in eV": {"sites": 8, "mean": {"r²SCAN": 1.72, "HSE06": 2.02, "DD-PBE0": 2.43, "HISS": 2.47, "HSE06, relaxed": 2.05}, "standard_deviation": {"r²SCAN": 0.61, "HSE06": 0.65, "DD-PBE0": 0.67, "HISS": 0.73, "HSE06, relaxed": 0.64}, "least": {"r²SCAN": 1.04, "HSE06": 1.33, "DD-PBE0": 1.73, "HISS": 1.74, "HSE06, relaxed": 1.37}, "most": {"r²SCAN": 2.68, "HSE06": 3.02, "DD-PBE0": 3.48, "HISS": 3.59, "HSE06, relaxed": 3.06}}, "the formation energy at charge −1, in eV": {"sites": 8, "mean": {"r²SCAN": 3.33, "HSE06": 3.25, "DD-PBE0": 2.83, "HISS": 3.1, "HSE06, relaxed": 3.21}, "standard_deviation": {"r²SCAN": 0.58, "HSE06": 0.62, "DD-PBE0": 0.65, "HISS": 0.69, "HSE06, relaxed": 0.62}, "least": {"r²SCAN": 2.64, "HSE06": 2.54, "DD-PBE0": 2.1, "HISS": 2.42, "HSE06, relaxed": 2.51}, "most": {"r²SCAN": 4.43, "HSE06": 4.41, "DD-PBE0": 4.04, "HISS": 4.39, "HSE06, relaxed": 4.39}, "note": "At 3 of the 8 the trap is shallow in r²SCAN, and a larger cell may not hold it."}, "the Fermi level at which the ion at charge +1 would take two electrons and part into a neutral vacancy and a distant ion, from the conduction edge, in eV": {"sites": 7, "mean": {"r²SCAN": 0.66, "HSE06": 0.47, "DD-PBE0": 0.05, "HISS": 0.17, "HSE06, relaxed": 0.44}, "standard_deviation": {"r²SCAN": 0.42, "HSE06": 0.41, "DD-PBE0": 0.41, "HISS": 0.41, "HSE06, relaxed": 0.41}, "least": {"r²SCAN": 0.0, "HSE06": -0.19, "DD-PBE0": -0.61, "HISS": -0.45, "HSE06, relaxed": -0.22}, "most": {"r²SCAN": 1.05, "HSE06": 0.87, "DD-PBE0": 0.44, "HISS": 0.58, "HSE06, relaxed": 0.83}}, "the energy of filling the same site's vacancy from ½Cl₂, from charge 0 to +1, with electrons at the conduction edge, in eV": {"sites": 7, "mean": {"r²SCAN": -2.0, "HSE06": -1.48, "DD-PBE0": -1.13, "HISS": -1.4, "HSE06, relaxed": -1.45}, "standard_deviation": {"r²SCAN": 0.97, "HSE06": 0.92, "DD-PBE0": 0.91, "HISS": 0.9, "HSE06, relaxed": 0.92}, "least": {"r²SCAN": -2.98, "HSE06": -2.42, "DD-PBE0": -2.05, "HISS": -2.36, "HSE06, relaxed": -2.37}, "most": {"r²SCAN": -0.58, "HSE06": -0.11, "DD-PBE0": 0.23, "HISS": -0.09, "HSE06, relaxed": -0.07}}, "the energy of filling the same site's vacancy from ½Cl₂, from charge +2 to +1, with electrons at the conduction edge, in eV": {"sites": 7, "mean": {"r²SCAN": -1.89, "HSE06": -1.77, "DD-PBE0": -2.26, "HISS": -2.33, "HSE06, relaxed": -1.79}, "standard_deviation": {"r²SCAN": 0.65, "HSE06": 0.66, "DD-PBE0": 0.68, "HISS": 0.77, "HSE06, relaxed": 0.66}, "least": {"r²SCAN": -2.73, "HSE06": -2.6, "DD-PBE0": -3.1, "HISS": -3.37, "HSE06, relaxed": -2.64}, "most": {"r²SCAN": -1.1, "HSE06": -0.93, "DD-PBE0": -1.38, "HISS": -1.29, "HSE06, relaxed": -0.94}}}